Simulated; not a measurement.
{"formula": "MnFeIrSi", "space_group": "F-43m", "property": "band gap", "method": {"name": "HSE06, without phonons or spin–orbit coupling", "program": "dft", "known_error": "In our tests HSE06 closed several narrow gaps, of up to 0.3 eV, and an optical one of 0.75 eV. A zero can also be false where the real crystal has a lower symmetry."}, "notes": ["The remaining notes are on the crystal's structure and ground state.", "r²SCAN puts the magnetic metals Cr, Fe and Co too low in energy beside many of their compounds, so one that has been made can seem unstable, most of all where that element is among its competing phases.", "r²SCAN can give a metal moments that are too large, or that the real one lacks, and can choose the wrong order."], "caution": "Some of these results are doubtful; see the notes after them.", "structure": {"cell": {"a": 5.826}, "sites": [["Mn", "4a", 0, 0, 0], ["Fe", "4c", 0.25, 0.25, 0.25], ["Ir", "4d", 0.75, 0.75, 0.75], ["Si", "4b", 0.5, 0.5, 0.5]], "relaxed_in": "r²SCAN", "starting_structure": "a calculated one from the Open Quantum Materials Database"}, "values": {"band_gap_eV": 0.0}, "ground_state": {"method": "r²SCAN", "program": "dft", "energy_above_hull_meV_per_atom": 128, "band_gap_eV": 0.0, "band_gap_with_spin_orbit_eV": 0.0, "magnetic_order": "antiferromagnetic"}, "notes_on_the_results": {"notes": ["The moments change markedly in HSE06: one on Fe is 2.42 μB, against 1.62 μB in r²SCAN.", "In a metal a hybrid usually overstates the moments of d electrons, so the larger moment needn't be the right one.", "The remaining notes are on the crystal's structure and ground state.", "In its magnetic order, a distortion strains the crystal by up to 0.7% and shifts atoms by up to 0.04 Å, which is averaged out in the structure that is given."]}, "run_times": {"this_property": ["HSE06 single point with band energies (8 atoms, 196 k-points, bands at 4 k-points, spin-polarised): 39 s on 16 vCPUs (AMD EPYC).", "HSE06 single point (8 atoms, 196 k-points, spin-polarised): 22 s on 16 vCPUs (AMD EPYC).", "Together these used 16 vCPU-minutes."]}}